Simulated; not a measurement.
{"material": "Hf0.5Zr0.5O2 with Mg on 3.12% of the cation sites and compensating vacancies on 1.56% of the O sites, as a (001) film at -2% biaxial strain", "series": ["Hf0.5Zr0.5O2 with 1 X on cation sites and 1 anion vacancy, in a cell of 32 formula units, as a (001) film at -2% strain: the element X changes", "Hf0.5Zr0.5O2 with 1 Mg on cation sites and 1 anion vacancy, in a cell of 32 formula units, as a (001) film: the strain changes", "Fluorite oxides with 1 Mg on cation sites and 1 anion vacancy, in a cell of 32 formula units, as a (001) film at -2% strain: the host changes", "Hf0.5Zr0.5O2 with n Mg on cation sites and n anion vacancies, in a cell of 32 formula units, as a (001) film at -2% strain: the number n changes"], "method": "Plane-wave PAW DFT in our DFT code, with static nuclei, in a neutral periodic cell of 32 formula units, Zr16Hf15MgO63. Structures were searched with the learned potential PET-MAD, which also proposed the steps, and relaxed on r²SCAN+rVV10's forces at the k-point (¼, ¼, ¼). Values in r²SCAN, PBEsol and LDA are each relaxed again in that functional, on its own lattice, and HSE06's are single points on the r²SCAN+rVV10 structures. Energies, gaps and charges are taken on four k-points that include Γ, after a search for lower electronic states, which also tries spin in the main method, and in the others if the gap is narrow. A gap is between the last filled and the first empty level there, a defect's included. The smooth cutoff is centred at 570 eV, or 510 eV in HSE06. The film is a bulk cell with no surfaces, whose plane is held at this strain from the same composition's stress-free polar phase (positive is tensile). It can stretch and shear out of that plane. The polar phase's long axis is a, its polar and spacer layers alternate along b, and its polar axis is c. Space groups are those of the pure oxides. Each phase was tested for a plateau by relaxing its atoms further, towards 0.001 eV/Å, and then its cell if they moved, and any fall of over 0.5 meV per formula unit was kept. The cations are in one fixed quasi-random arrangement. Coordinations are Hoppe's effective ones, with their weighted bond lengths. PET-MAD tried each compensating vacancy or guest anion on each site in turn, separately in each stress-free phase. The search for the tetragonal phase leans against forms in which Hf and Zr lose their eighth bond, and of two searches for a sevenfold phase, one that keeps it whole is preferred to one that half collapses. Each rival phase is clamped to the same plane, in the lowest of the orientations that fit it best. The polar phase has the film's named orientation, and is listed again in its own lowest one, which is the fair match for its rivals. Lattices are in the first one's axes. The orientations that are tried follow the pure phase's shape and symmetry, so with dopants or vacancies an untried one can lie lower. The other methods keep the main one's orientations, which needn't be their lowest, as the functionals differ in how far they favour a denser one. A phase that wasn't found may last in an orientation that fits less well. Two cells' levels are lined up by the mean electrostatic potential at their O atoms. There is no vibrational, surface or interface energy.", "known_errors": ["The checks against measurements give mean differences, for r²SCAN+rVV10 unless another method is named. Our marks were set beforehand. A value's is in brackets, and changes between compositions or stresses have to be within 50% of their size, with 80% going the right way.", "The polar phase's lattice constants, against measured ones of HfO2 with Ce, Y or Zr and of ZrO2: 0.6% off on 16 values (mark 1%). This met our marks.", "The HSE06 gap, against a film of Hf0.5Zr0.5O2: 6% too high on 1 value (mark 10%). This met our marks.", "The tetragonal phase's energy over the monoclinic's at 0 K, against the heats of that change in hot HfO2 and ZrO2: 28% too high on 2 values (mark 30%); the change is 98% off. This missed our marks.", "Whether the dopants with which one lab found a high remanent polarisation (Y, La, Sr, Ba, Nd, Sm and Er) favour polar over monoclinic HfO2, at 6.25%, more than those with a low one (Al, Ga, In, Mg, Co and Ni): 42 of 42 pairs go the right way. This met our marks. The order within either group wasn't tested.", "Which way HfO2's phases move with more Y, Sr, Ba, Mg or Ce, against experiment: 5 of 6 go the right way. This met our marks. The wrong one is Mg's.", "Other dopants weren't checked, nor the effects of vacancies or strain.", "VASP's r²SCAN+rVV10 differs by 6% on 23 energies (of 36 meV per formula unit on average).", "In undoped crystals, on 33 energies (of 47 meV per formula unit on average), the differences from the RPA are 6% for r²SCAN+rVV10, 33% for r²SCAN, 13% for PBEsol, 35% for LDA and 50% for HSE06.", "A doped cell's stress-free phases are searched twice, the second time harder. So a lower form may remain.", "Another quasi-random arrangement of the dopants changed 84 energies between phases by 24% on average, and 28 meV per formula unit at most."], "energy_over_the_polar_phase_meV_per_formula_unit": {"monoclinic (P2₁/c)": {"r²SCAN+rVV10": -26.9, "r²SCAN": -41.9, "PBEsol": -41.8, "LDA": -29.1, "HSE06": -49.1, "methods_agree_on_the_sign": "yes"}, "antipolar orthorhombic (Pbca)": {"r²SCAN+rVV10": -45.1, "r²SCAN": -40.1, "PBEsol": -41.0, "LDA": -44.5, "HSE06": -42.4, "methods_agree_on_the_sign": "yes"}, "tetragonal (P4₂/nmc)": {"r²SCAN+rVV10": 29.7, "r²SCAN": 32.5, "PBEsol": 27.1, "LDA": 12.7, "HSE06": 27.8, "methods_agree_on_the_sign": "yes"}, "best-oriented polar": {"r²SCAN+rVV10": -25.1, "r²SCAN": -23.7, "PBEsol": -23.9, "LDA": -25.5, "HSE06": -28.2, "methods_agree_on_the_sign": "yes"}}, "lowest_of_these": {"r²SCAN+rVV10": "antipolar", "r²SCAN": "monoclinic or antipolar (within 2 meV)", "PBEsol": "monoclinic or antipolar (within 2 meV)", "LDA": "antipolar", "HSE06": "monoclinic"}, "changes": {"from": "Hf0.5Zr0.5O2 with Mg on 3.12% of the cation sites and compensating vacancies on 1.56% of the O sites, as a (001) film at 0% biaxial strain", "the monoclinic (P2₁/c) phase's energy over that of the polar phase in the film's named orientation, in meV per formula unit": {"r²SCAN+rVV10": 5.5, "r²SCAN": 4.0, "PBEsol": 6.2, "LDA": 7.9, "HSE06": 5.2, "methods_agree_on_the_sign": "yes"}, "the antipolar orthorhombic (Pbca) phase's energy over that of the polar phase in the film's named orientation, in meV per formula unit": {"r²SCAN+rVV10": -33.1, "r²SCAN": -31.7, "PBEsol": -31.4, "LDA": -33.2, "HSE06": -35.6, "methods_agree_on_the_sign": "yes"}, "the tetragonal (P4₂/nmc) phase's energy over that of the polar phase in the film's named orientation, in meV per formula unit": {"r²SCAN+rVV10": -13.8, "r²SCAN": -12.9, "PBEsol": -14.7, "LDA": -20.9, "HSE06": -16.2, "methods_agree_on_the_sign": "yes"}, "the best-oriented polar phase's energy over that of the polar phase in the film's named orientation, in meV per formula unit": {"r²SCAN+rVV10": -25.1, "r²SCAN": -23.7, "PBEsol": -23.9, "LDA": -25.5, "HSE06": -28.2, "methods_agree_on_the_sign": "yes"}, "the polar phase's gap, in eV": {"r²SCAN+rVV10": 0.06, "r²SCAN": 0.05, "PBEsol": 0.04, "LDA": 0.04, "HSE06": 0.05, "methods_agree_on_the_sign": "yes"}, "the polar phase's last filled and first empty levels, in eV": {"HSE06": [0.03, 0.08]}}, "phases": {"polar orthorhombic (Pca2₁)": {"search": "PET-MAD relaxed 17 starts, of which 17 kept this phase, and r²SCAN+rVV10 refined 1.", "r²SCAN+rVV10": {"a_b_c_A": [5.137, 4.937, 5.142], "angles_deg": [89.9, 90.2, 90.0], "volume_per_cation_site_A3": 32.6, "by_element": {"Mg": {"coordination": 5.6, "bond_A": 2.093, "bader_charge_e": 1.76}, "Hf": {"coordination": 6.7, "bond_A": 2.112, "bader_charge_e": 2.72}, "Zr": {"coordination": 6.7, "bond_A": 2.127, "bader_charge_e": 2.68}, "O": {"coordination": 3.4, "bond_A": 2.118, "bader_charge_e": -1.36}}, "mean_anion_shifts_from_fluorite_A": {"tetragonal_along_a": 0.328, "polar_along_c": 0.287, "antipolar_along_c": 0.286}, "mean_stress_in_the_plane_GPa": -9.8, "rms_shift_from_the_pure_phase_A": 0.09}, "r²SCAN": {"a_b_c_A": [5.153, 4.948, 5.154], "angles_deg": [89.8, 90.2, 90.0]}, "PBEsol": {"a_b_c_A": [5.129, 4.932, 5.137], "angles_deg": [89.8, 90.2, 90.0]}, "LDA": {"a_b_c_A": [5.084, 4.896, 5.098], "angles_deg": [89.8, 90.2, 90.0]}, "gap_eV": {"r²SCAN+rVV10": 4.16, "r²SCAN": 4.22, "PBEsol": 3.71, "LDA": 3.69, "HSE06": 5.31}, "lowest_sites_found": [{"what": "anion vacancy", "bonded_sites": ["Hf", "Mg", "Zr"], "nearest_dopant_A": 2.0}]}, "monoclinic (P2₁/c)": {"search": "PET-MAD relaxed 20 starts, of which 20 kept this phase, and r²SCAN+rVV10 refined 4.", "r²SCAN+rVV10": {"a_b_c_A": [5.137, 4.937, 5.351], "angles_deg": [98.0, 90.0, 90.0], "volume_per_cation_site_A3": 33.6, "by_element": {"Mg": {"coordination": 5.8, "bond_A": 2.099, "bader_charge_e": 1.76}, "Hf": {"coordination": 6.6, "bond_A": 2.106, "bader_charge_e": 2.71}, "Zr": {"coordination": 6.6, "bond_A": 2.118, "bader_charge_e": 2.67}, "O": {"coordination": 3.4, "bond_A": 2.112, "bader_charge_e": -1.35}}, "mean_stress_in_the_plane_GPa": -9.7}, "r²SCAN": {"a_b_c_A": [5.153, 4.948, 5.382], "angles_deg": [98.1, 90.0, 90.0]}, "PBEsol": {"a_b_c_A": [5.129, 4.932, 5.359], "angles_deg": [98.3, 90.0, 90.0]}, "LDA": {"a_b_c_A": [5.084, 4.896, 5.31], "angles_deg": [98.3, 90.0, 90.0]}, "gap_eV": {"r²SCAN+rVV10": 4.31, "r²SCAN": 4.34, "PBEsol": 3.75, "LDA": 3.74, "HSE06": 5.44}, "last_filled_and_first_empty_levels'_shifts_from_the_polar_phase_eV": {"HSE06": [-0.08, 0.05]}, "lowest_sites_found": [{"what": "anion vacancy", "bonded_sites": ["Hf", "Mg", "Zr"], "nearest_dopant_A": 2.0}]}, "antipolar orthorhombic (Pbca)": {"search": "PET-MAD relaxed 17 starts, of which 17 kept this phase, and r²SCAN+rVV10 refined 1.", "r²SCAN+rVV10": {"a_b_c_A": [5.137, 4.937, 5.244], "angles_deg": [89.7, 89.8, 90.0], "volume_per_cation_site_A3": 33.25, "by_element": {"Mg": {"coordination": 5.8, "bond_A": 2.129, "bader_charge_e": 1.77}, "Hf": {"coordination": 6.7, "bond_A": 2.126, "bader_charge_e": 2.72}, "Zr": {"coordination": 6.7, "bond_A": 2.147, "bader_charge_e": 2.69}, "O": {"coordination": 3.4, "bond_A": 2.135, "bader_charge_e": -1.36}}, "mean_stress_in_the_plane_GPa": -0.3}, "r²SCAN": {"a_b_c_A": [5.153, 4.948, 5.255], "angles_deg": [89.6, 89.8, 90.0]}, "PBEsol": {"a_b_c_A": [5.129, 4.932, 5.238], "angles_deg": [89.7, 89.8, 90.0]}, "LDA": {"a_b_c_A": [5.084, 4.896, 5.198], "angles_deg": [89.7, 89.8, 90.0]}, "gap_eV": {"r²SCAN+rVV10": 4.31, "r²SCAN": 4.37, "PBEsol": 3.84, "LDA": 3.82, "HSE06": 5.48}, "last_filled_and_first_empty_levels'_shifts_from_the_polar_phase_eV": {"HSE06": [-0.16, 0.01]}, "lowest_sites_found": [{"what": "anion vacancy", "bonded_sites": ["Hf", "Hf", "Mg"], "nearest_dopant_A": 2.0}]}, "tetragonal (P4₂/nmc)": {"search": "PET-MAD relaxed 18 starts, of which 18 kept this phase, and r²SCAN+rVV10 refined 4.", "r²SCAN+rVV10": {"a_b_c_A": [5.137, 4.937, 5.193], "angles_deg": [90.5, 89.8, 90.0], "volume_per_cation_site_A3": 32.92, "by_element": {"Mg": {"coordination": 4.9, "bond_A": 2.078, "bader_charge_e": 1.77}, "Hf": {"coordination": 6.6, "bond_A": 2.129, "bader_charge_e": 2.73}, "Zr": {"coordination": 6.6, "bond_A": 2.146, "bader_charge_e": 2.69}, "O": {"coordination": 3.3, "bond_A": 2.136, "bader_charge_e": -1.36}}, "mean_stress_in_the_plane_GPa": -3.3, "rms_shift_from_the_pure_phase_A": 0.12, "share_of_Hf_and_Zr_with_eight_bonds_of_those_that_vacancies_allow": 1.0}, "r²SCAN": {"a_b_c_A": [5.153, 4.948, 5.229], "angles_deg": [91.9, 90.7, 90.0]}, "PBEsol": {"a_b_c_A": [5.129, 4.932, 5.18], "angles_deg": [90.6, 89.8, 90.0]}, "LDA": {"a_b_c_A": [5.084, 4.896, 5.111], "angles_deg": [90.2, 90.1, 90.0]}, "gap_eV": {"r²SCAN+rVV10": 4.57, "r²SCAN": 4.6, "PBEsol": 4.07, "LDA": 3.97, "HSE06": 5.7}, "last_filled_and_first_empty_levels'_shifts_from_the_polar_phase_eV": {"HSE06": [-0.08, 0.31]}, "lowest_sites_found": [{"what": "anion vacancy", "bonded_sites": ["Hf", "Hf", "Mg", "Zr"], "nearest_dopant_A": 2.1}]}, "non-polar orthorhombic (Pbcn)": {"search": "PET-MAD relaxed 3 starts, of which 0 kept this phase, and r²SCAN+rVV10 refined 1.", "not_found": "In r²SCAN+rVV10 it relaxed to a structure nearer to the polar phase. It ended 0.08 Å rms from the pure polar phase, with 0 atoms over 0.7 Å from its sites, and 4% of the way to the antipolar phase. That end lies at -24.2 meV per formula unit from the polar phase."}, "best-oriented polar": {"search": "PET-MAD relaxed 18 starts, of which 18 kept this phase, and r²SCAN+rVV10 refined 1.", "r²SCAN+rVV10": {"a_b_c_A": [5.137, 4.937, 5.264], "angles_deg": [89.7, 90.2, 90.0], "volume_per_cation_site_A3": 33.38, "by_element": {"Mg": {"coordination": 5.5, "bond_A": 2.105, "bader_charge_e": 1.77}, "Hf": {"coordination": 6.7, "bond_A": 2.125, "bader_charge_e": 2.73}, "Zr": {"coordination": 6.6, "bond_A": 2.14, "bader_charge_e": 2.69}, "O": {"coordination": 3.4, "bond_A": 2.131, "bader_charge_e": -1.36}}, "mean_stress_in_the_plane_GPa": -1.4}, "r²SCAN": {"a_b_c_A": [5.153, 4.948, 5.279], "angles_deg": [89.7, 90.1, 90.0]}, "PBEsol": {"a_b_c_A": [5.129, 4.932, 5.256], "angles_deg": [89.7, 90.2, 90.0]}, "LDA": {"a_b_c_A": [5.084, 4.896, 5.212], "angles_deg": [89.7, 90.2, 90.0]}, "gap_eV": {"r²SCAN+rVV10": 4.14, "r²SCAN": 4.21, "PBEsol": 3.71, "LDA": 3.69, "HSE06": 5.3}, "last_filled_and_first_empty_levels'_shifts_from_the_polar_phase_eV": {"HSE06": [-0.05, -0.06]}}}, "r²SCAN+rVV10_structure_of_the_polar_phase": {"cell_A": [[10.273, 0.0, 0.0], [0.0, 9.874, 0.0], [-0.038, 0.026, 10.285]], "fractional_positions": {"Mg": "0.0254 0.0290 0.0106", "Hf": "0.0178 0.0106 0.4958; 0.9845 0.2373 0.7489; 0.0176 0.5064 0.4979; 0.9845 0.7426 0.2520; 0.2676 0.2393 0.4993; 0.2678 0.7412 0.4991; 0.4830 0.2397 0.2503; 0.4839 0.2381 0.7485; 0.5110 0.5059 0.0021; 0.5171 0.5089 0.5023; 0.4807 0.7400 0.2512; 0.7378 0.0115 0.7486; 0.7711 0.2362 0.9974; 0.7676 0.2395 0.4995; 0.7492 0.7362 0.0127", "Zr": "0.9853 0.2387 0.2467; 0.0136 0.5125 0.0009; 0.9909 0.7370 0.7359; 0.2314 0.0097 0.2484; 0.2279 0.0103 0.7524; 0.2650 0.2397 0.9981; 0.2337 0.5100 0.2485; 0.2349 0.5059 0.7510; 0.2605 0.7465 0.9972; 0.5183 0.0110 0.9989; 0.5170 0.0105 0.4992; 0.4829 0.7411 0.7498; 0.7374 0.0125 0.2457; 0.7343 0.5043 0.2537; 0.7352 0.5071 0.7566; 0.7650 0.7409 0.5011", "O": "0.1334 0.1513 0.1265; 0.1205 0.1489 0.3759; 0.1299 0.1468 0.6227; 0.1248 0.1572 0.8713; 0.0627 0.4159 0.1821; 0.1850 0.4114 0.4327; 0.0652 0.4110 0.6809; 0.1858 0.4174 0.9384; 0.1276 0.6521 0.1243; 0.1199 0.6477 0.3753; 0.1334 0.6444 0.6213; 0.1138 0.6455 0.8717; 0.0639 0.9139 0.1920; 0.1869 0.9132 0.4348; 0.0635 0.9119 0.6741; 0.1566 0.9037 0.9240; 0.3837 0.1033 0.1237; 0.3700 0.1043 0.3745; 0.3808 0.1028 0.6246; 0.3707 0.1007 0.8743; 0.3158 0.3383 0.1839; 0.4361 0.3378 0.4339; 0.3161 0.3364 0.6811; 0.4355 0.3374 0.9277; 0.3792 0.6041 0.1253; 0.3695 0.6032 0.3761; 0.3820 0.6028 0.6248; 0.3655 0.6054 0.8766; 0.3162 0.8394 0.1797; 0.4355 0.8381 0.4307; 0.3132 0.8374 0.6821; 0.4313 0.8422 0.9311; 0.6314 0.1490 0.1233; 0.6211 0.1483 0.3735; 0.6314 0.1483 0.6244; 0.6223 0.1472 0.8737; 0.5630 0.4109 0.1838; 0.6845 0.4117 0.4353; 0.5662 0.4125 0.6860; 0.6866 0.4156 0.9386; 0.6251 0.6429 0.1307; 0.6174 0.6469 0.3778; 0.6334 0.6452 0.6296; 0.6121 0.6451 0.8814; 0.5698 0.9070 0.1774; 0.6863 0.9126 0.4307; 0.5673 0.9124 0.6831; 0.6973 0.9109 0.9313; 0.8815 0.1056 0.1220; 0.8705 0.1033 0.3738; 0.8813 0.1026 0.6217; 0.8734 0.1014 0.8721; 0.8155 0.3383 0.1780; 0.9330 0.3384 0.4306; 0.8138 0.3375 0.6811; 0.9296 0.3483 0.9212; 0.8768 0.6046 0.1266; 0.8694 0.6035 0.3770; 0.8833 0.5994 0.6264; 0.8691 0.6409 0.8814; 0.8189 0.8400 0.1745; 0.9352 0.8371 0.4336; 0.8189 0.8389 0.6855"}}, "notes_on_the_results": {"doubts": ["Of the Hf and Zr that could have eight bonds in the tetragonal cell, fewer keep them in r²SCAN (55%) than in r²SCAN+rVV10 (100%). So that cell has distorted there, and part of the difference between the functionals is one of structure."]}, "run_times": ["one phase's search with PET-MAD, and its r²SCAN+rVV10 relaxations in our DFT code, 10 runs (95 atoms): 523 to 2,620 s each on 4 vCPUs (AMD EPYC).", "tighter r²SCAN+rVV10 relaxations of the phases in our DFT code, 6 runs (95 atoms): 40 to 122 s each on 8 vCPUs (AMD EPYC, Intel Xeon).", "one phase's r²SCAN+rVV10 relaxations in our DFT code as a clamped film, with starts and steps from PET-MAD, 6 runs (95 atoms): 134 to 684 s each on 8 vCPUs (AMD EPYC, Intel Xeon).", "r²SCAN+rVV10 single points in our DFT code, with a search for lower electronic states and Bader charges (95 atoms): 3,169 s on 8 vCPUs (Intel Xeon).", "the phases, bands and saddle relaxed again in r²SCAN, in our DFT code, with steps from PET-MAD (95 atoms): 4,025 s on 8 vCPUs (Intel Xeon).", "tighter r²SCAN relaxations of the phases in our DFT code (95 atoms): 366 s on 8 vCPUs (Intel Xeon).", "r²SCAN single points in our DFT code, with a search for lower electronic states (95 atoms): 1,118 s on 8 vCPUs (Intel Xeon).", "the phases, bands and saddle relaxed again in PBEsol, in our DFT code, with steps from PET-MAD (95 atoms): 3,794 s on 8 vCPUs (Intel Xeon).", "tighter PBEsol relaxations of the phases in our DFT code (95 atoms): 377 s on 8 vCPUs (Intel Xeon).", "PBEsol single points in our DFT code, with a search for lower electronic states (95 atoms): 266 s on 8 vCPUs (Intel Xeon).", "the phases, bands and saddle relaxed again in LDA, in our DFT code, with steps from PET-MAD (95 atoms): 3,047 s on 8 vCPUs (Intel Xeon).", "tighter LDA relaxations of the phases in our DFT code (95 atoms): 186 s on 8 vCPUs (Intel Xeon).", "LDA single points in our DFT code, with a search for lower electronic states (95 atoms): 194 s on 8 vCPUs (AMD EPYC).", "HSE06 single points in our DFT code, with a search for lower electronic states (95 atoms): 2,817 s on 16 vCPUs (AMD EPYC)."]}